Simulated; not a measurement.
{"formula": "PdGe13Si17P", "space_group": "P1", "property": "plasma frequency and Fermi velocity", "method": {"name": "r²SCAN", "program": "The DFT code and BoltzTraP2 26.3.1", "known_error": "In our tests on 28 metals, its plasma frequencies missed the measured ones by 13% in the median and were mostly too high, most of all in the magnets Fe and FeSn, at 1.7 and 2.6 times the measured."}, "notes": ["BoltzTraP2 interpolated the bands from 452 irreducible k-points. The sums over the Fermi surface are at 300 K, without spin–orbit coupling. The plasma frequency is Drude's, unscreened. All electrons are taken to have one mean free path λ, which isn't calculated. Correlations that make electrons heavier are left out."], "values": {"plasma_frequency_eV": 1.54, "rms_fermi_velocity_1e5_m_per_s": 3.67, "resistivity_times_mean_free_path_1e-16_ohm_m2": 81.9, "lowest_plasma_frequency_eV": 0.68, "highest_plasma_frequency_eV": 2.42, "resistivity_times_mean_free_path_along_best_axis_1e-16_ohm_m2": 35.2, "resistivity_times_mean_free_path_along_worst_axis_1e-16_ohm_m2": 324}, "structure": {"cell": {"a": 6.817, "b": 10.234, "c": 10.297, "alpha": 81.12, "beta": 83.95, "gamma": 71.57}, "sites": [["Pd", "1a", 0.0019, 0.0049, -0.001], ["Ge", "1a", 0.3464, 0.8023, 0.3464], ["Ge", "1a", 0.3509, 0.6697, 0.7211], ["Ge", "1a", 0.3491, 0.2903, 0.8569], ["Ge", "1a", 0.4728, 0.1839, 0.4279], ["Ge", "1a", 0.4871, 0.0513, 0.8056], ["Ge", "1a", 0.4837, 0.6831, 0.9309], ["Ge", "1a", 0.4787, 0.5602, 0.3043], ["Ge", "1a", 0.8445, 0.3555, 0.6645], ["Ge", "1a", 0.8627, 0.9705, 0.8026], ["Ge", "1a", 0.8614, 0.6023, 0.9147], ["Ge", "1a", 0.97, 0.3572, 0.8772], ["Ge", "1a", 0.9782, 0.1159, 0.6178], ["Ge", "1a", 0.9762, 0.5023, 0.4891], ["Si", "1a", 0.3389, 0.5499, 0.1041], ["Si", "1a", 0.3359, 0.172, 0.2224], ["Si", "1a", 0.3504, 0.0399, 0.6025], ["Si", "1a", 0.3492, 0.4194, 0.478], ["Si", "1a", 0.4636, 0.3175, 0.0607], ["Si", "1a", 0.4724, 0.4314, 0.6792], ["Si", "1a", 0.4816, 0.8127, 0.5497], ["Si", "1a", 0.4804, 0.9404, 0.1707], ["Si", "1a", 0.8247, 0.2241, 0.0551], ["Si", "1a", 0.8452, 0.8759, 0.1557], ["Si", "1a", 0.8488, 0.7392, 0.5332], ["Si", "1a", 0.8472, 0.1098, 0.412], ["Si", "1a", 0.8519, 0.4883, 0.284], ["Si", "1a", 0.9708, 0.881, 0.3607], ["Si", "1a", 0.9683, 0.2527, 0.2426], ["Si", "1a", 0.9789, 0.7444, 0.7358], ["Si", "1a", 0.9734, 0.6369, 0.1166], ["P", "1a", 0.3636, 0.9138, 0.9788]], "relaxed_in": "r²SCAN", "starting_structure": "a calculated one from the Open Quantum Materials Database"}, "ground_state": {"method": "r²SCAN", "program": "dft", "energy_above_hull_meV_per_atom": 62, "magnetic_order": "none"}, "notes_on_the_results": {"notes": ["The plasma frequency is 2.42 eV at 6° from [011], 0.91 at 29° from the normal to the bc plane and 0.68 at 6° from [11−1], with a root mean square of 1.54. On their own k-mesh, these sums have 0.14 states per eV and atom at the Fermi level.", "The resistivity times λ is 35.2 × 10⁻¹⁶ Ω m² at 6° from [011], 195 at 29° from [1−11] and 324 at 13° from [11−1], with a harmonic mean of 81.9."]}, "run_times": {"this_property": ["r²SCAN single point with band energies, 5 runs (32 atoms, 72 k-points): from 64 s (bands at 58 k-points) to 3.3 min (bands at 320 k-points) on 16 vCPUs, summing to 12 min.", "BoltzTraP2, band interpolation and Boltzmann transport, 3 runs (32 atoms, 3 bands): from 2 s (58 irreducible k-points) to 3 s (452 irreducible k-points) on 4 vCPUs (Intel Xeon), summing to 7 s.", "Together these used 3.1 vCPU-hours."]}}